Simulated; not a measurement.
{"material": "amorphous SiO₂/largely crystalline HfO₂ with an oxide layer of 75% Ti and 25% Ge", "family": "dipole layers between amorphous silica and largely crystalline hafnia", "design": {"dopant": "Ti", "codopant": "Ge", "share": 25}, "added_cations_1e14_per_cm2": {"Ge": 1.81, "Ti": 5.44}, "method": "Learned potentials made this structure. NEP89 quenched the two films, and PET-MAD relaxed them, and then, with every mass set to 25 u, melted the middle of the stack at 5000 K, held it at 3200 K for 4.5 ps, cooled it to 1400 K in 9 ps and then to 100 K, and relaxed it. r²SCAN at 500 eV (PAW, Γ point, dipole correction) then relaxed it for up to 12 steps, towards 0.12 eV/Å. Atoms tagged 0 stayed where the potentials put them, and those tagged 2 moved as one body. The undoped stacks' and crystalline oxides' values were calculated beforehand in the DFT code, with the same PAW files. A threshold shift is the vacuum step of a blank, which is the same stack with a layer of HfO₂, less this stack's.", "check_against_measurements": "This method missed its check: for six elements, differences between mean shifts were 0.32 V off, where 0.25 was allowed and predicting no change gives 0.44. That supports a large change's direction, and not its size. The other quantities are unchecked. No measured shift was compared for Ge. Measured with Ti alone, in other stacks: about +0.25 V for 1 nm of its oxide (Maeng et al., Applied Physics Letters 96, 082905, 2010).", "limits": "There is no silicon channel, gate metal or fixed charge, and the layer was put at the interface by hand. The potentials have no explicit long-range electrostatics. PET-MAD's energies favour large dipoles more than r²SCAN's do, so it probably exaggerates differences between layers. The slab's free faces can set its gap. The melt's height is fixed by an assumed volume for each oxide, which the added thickness mostly repeats.", "note": "This is one small glass. Its step scatters from glass to glass by 0.6 to 1.2 V, depending on the layer, so only the mean of many is a prediction. A state's shares are as the DFT code divides it among the atoms, and another division would give other shares.", "zero_of_the_shifts": "The blank only adds HfO₂ to HfO₂, which should shift nothing, yet its vacuum step lies 0.26 ± 0.05 V from that of the stack with no layer, for an unknown cause. So the zero of these shifts is unsure by about that much, and those from the blank were mostly more negative than the measured ones. This layer's mean shift is negative from the blank and positive from the stack with no layer, so the calculation doesn't show which way it moves a threshold.", "threshold_shift_of_all_cells_V": {"mean": -0.078, "standard_error": 0.054, "cells": 124, "mean_from_the_stack_with_no_layer": 0.187}, "r2SCAN": {"vacuum_step_hafnia_less_silica_eV": -1.295, "slab_gap_eV": 3.14, "highest_filled_state_shares": {"O": 0.95, "Si": 0.0, "Hf": 0.05, "Ti": 0.0, "Ge": 0.0}, "lowest_empty_state_shares": {"O": 0.2, "Si": 0.01, "Hf": 0.01, "Ti": 0.78, "Ge": 0.01}, "threshold_shift_V": 0.296, "largest_force_left_eV_per_angstrom": 0.11, "dopants": {"Ge": {"effective_coordination_number": 4.22, "oxygen_bond_angstrom": 1.788, "share_of_its_oxygens_on_Si": 0.33, "share_of_its_oxygens_on_Hf": 0.44}, "Ti": {"effective_coordination_number": 4.38, "oxygen_bond_angstrom": 1.874, "share_of_its_oxygens_on_Si": 0.32, "share_of_its_oxygens_on_Hf": 0.45}}, "Si_O_Si_bridges": 44, "oxygens_on_one_Si": 8, "O_O_bonds": 0}, "structure_from_the_learned_potentials": {"cell_angstrom": [10.5, 10.5, 29.0], "elements": "O O Si Si Si Si O Si O O O Si O O O O O O O O Si Si Si Si O O O O O O O Si O O O O O O Si O Si O O O Si Si Si Si O O Si Si Si O O O Si O O O O O O Si Si Si O O O O O O Hf O O O Hf O Hf O O Hf Hf O Hf O O O O Hf O Hf Hf O O O O O O O O O O O O O O O O Hf O O Hf Hf O Hf O O O O Hf Hf Hf O Hf Hf Hf Hf O O O O O O Hf O O O O Hf Hf O O Hf O Ti O O O O O O Ti Ge Ge Ti O Ti O O O Ti O O O O O Ti", "tags": "010000111110011101010010010000100010011011011011111011111011000100110000112111222221222122211122112221212111111212222112121212211211222112112121111111111111111111111111", "positions_angstrom": [[1.488, 1.186, 6.914], [3.418, 1.362, 9.907], [5.208, 3.607, 6.258], [2.001, 6.512, 8.479], [0.108, 1.765, 7.609], [2.524, 10.424, 6.688], [9.844, 1.611, 11.78], [0.726, 9.431, 12.448], [3.435, 3.341, 11.717], [3.589, 0.744, 12.561], [7.499, 0.389, 10.444], [10.142, 4.735, 7.909], [2.964, 9.984, 8.207], [8.164, 8.443, 10.886], [5.021, 9.869, 10.24], [0.891, 7.912, 11.898], [0.076, 7.246, 5.115], [6.631, 7.233, 12.653], [6.92, 10.474, 6.127], [5.433, 6.873, 14.947], [5.449, 0.636, 6.461], [6.545, 5.991, 6.4], [3.965, 4.877, 11.597], [3.738, 6.014, 6.123], [5.057, 3.62, 7.875], [6.767, 3.794, 9.742], [7.717, 6.801, 5.644], [5.443, 2.107, 5.782], [2.614, 6.814, 5.291], [1.752, 9.341, 5.757], [2.345, 7.304, 9.818], [5.653, 4.68, 8.938], [9.348, 0.839, 7.1], [1.266, 7.563, 7.483], [1.798, 9.642, 13.648], [9.539, 5.99, 7.088], [3.376, 6.123, 7.708], [3.427, 8.476, 12.005], [8.104, 4.495, 10.292], [9.103, 8.836, 6.23], [3.293, 9.722, 13.056], [0.36, 1.798, 9.239], [10.342, 3.314, 7.128], [8.691, 3.958, 11.698], [6.073, 0.259, 11.146], [9.23, 7.217, 6.044], [3.918, 1.846, 11.38], [6.008, 6.128, 13.643], [4.593, 5.146, 10.105], [9.216, 4.389, 9.159], [0.1, 0.856, 10.538], [4.172, 0.146, 9.086], [2.351, 7.378, 11.422], [6.189, 9.904, 15.826], [7.636, 6.027, 10.516], [9.094, 6.472, 12.63], [7.928, 7.087, 11.684], [7.96, 9.428, 8.324], [1.274, 0.021, 11.317], [9.871, 10.079, 9.868], [6.523, 4.466, 5.832], [3.907, 4.44, 5.695], [3.986, 0.092, 5.941], [8.344, 9.649, 9.857], [1.427, 7.761, 5.866], [8.323, 10.082, 6.898], [4.996, 5.176, 12.812], [2.718, 5.874, 11.88], [5.176, 6.732, 5.933], [1.083, 5.178, 8.519], [6.45, 5.825, 8.051], [5.37, 0.556, 8.08], [7.704, 1.534, 19.734], [9.147, 4.105, 16.671], [7.556, 4.208, 22.063], [7.174, 3.393, 19.015], [3.967, 1.476, 19.801], [9.216, 5.54, 20.27], [7.556, 7.988, 23.442], [0.561, 6.742, 21.86], [4.056, 4.213, 22.072], [5.806, 5.324, 22.346], [4.054, 7.991, 23.448], [0.519, 5.04, 18.503], [5.806, 0.08, 22.354], [0.556, 4.212, 22.072], [9.306, 1.442, 23.835], [4.396, 3.26, 18.956], [2.305, 1.447, 23.842], [4.056, 2.743, 23.466], [5.806, 1.444, 23.832], [0.53, 6.617, 19.736], [7.456, 7.032, 19.799], [2.236, 5.433, 20.248], [2.306, 9.14, 23.879], [2.306, 3.892, 23.885], [6.01, 5.637, 20.038], [0.452, 1.914, 17.334], [9.302, 3.888, 23.884], [0.559, 9.466, 22.062], [4.048, 1.494, 21.879], [7.594, 5.908, 17.979], [2.304, 6.697, 23.826], [0.241, 1.451, 14.761], [7.554, 1.49, 21.877], [2.081, 2.476, 19.608], [10.495, 6.7, 16.408], [5.861, 2.173, 14.372], [6.199, 3.949, 16.431], [2.62, 9.415, 18.194], [9.553, 2.634, 19.576], [4.044, 6.742, 21.862], [6.044, 9.75, 18.018], [0.558, 7.99, 23.447], [5.808, 9.136, 23.874], [2.306, 0.086, 22.36], [7.556, 9.462, 22.056], [2.388, 0.033, 20.131], [9.419, 7.548, 18.845], [4.054, 9.467, 22.062], [2.476, 4.213, 18.71], [0.556, 2.743, 23.467], [5.657, 4.686, 18.228], [9.307, 6.692, 23.814], [0.478, 1.163, 19.57], [9.306, 5.323, 22.346], [2.306, 5.33, 22.351], [1.885, 6.297, 16.651], [5.833, 0.687, 20.212], [5.809, 3.889, 23.885], [7.359, 0.709, 18.011], [4.298, 9.495, 14.333], [5.804, 6.695, 23.813], [0.558, 1.494, 21.88], [7.556, 2.741, 23.463], [6.268, 8.524, 19.544], [9.264, 0.242, 20.26], [9.305, 9.133, 23.872], [1.861, 7.512, 18.379], [8.984, 4.264, 18.634], [9.307, 0.08, 22.355], [8.56, 2.942, 14.344], [7.554, 6.736, 21.858], [0.166, 3.33, 15.742], [2.765, 7.252, 15.209], [8.06, 9.269, 15.597], [0.17, 4.445, 14.026], [9.765, 9.677, 16.003], [7.18, 5.019, 14.092], [4.199, 0.249, 18.238], [8.285, 7.549, 15.233], [3.775, 5.469, 17.731], [6.009, 0.369, 14.261], [6.955, 3.414, 14.997], [4.271, 8.082, 15.474], [8.826, 7.093, 17.008], [0.691, 10.107, 18.287], [9.097, 4.755, 13.273], [7.7, 8.619, 17.333], [9.791, 9.826, 13.03], [7.884, 0.365, 14.332], [0.615, 0.265, 16.443], [2.251, 10.032, 16.359], [6.126, 10.094, 12.601], [4.386, 8.441, 17.172], [1.81, 4.257, 16.492], [5.536, 1.785, 11.298], [9.424, 1.101, 13.509]]}, "structure_after_r2SCAN": {"cell_angstrom": [10.5, 10.5, 29.0], "elements": "O O Si Si Si Si O Si O O O Si O O O O O O O O Si Si Si Si O O O O O O O Si O O O O O O Si O Si O O O Si Si Si Si O O Si Si Si O O O Si O O O O O O Si Si Si O O O O O O Hf O O O Hf O Hf O O Hf Hf O Hf O O O O Hf O Hf Hf O O O O O O O O O O O O O O O O Hf O O Hf Hf O Hf O O O O Hf Hf Hf O Hf Hf Hf Hf O O O O O O Hf O O O O Hf Hf O O Hf O Ti O O O O O O Ti Ge Ge Ti O Ti O O O Ti O O O O O Ti", "tags": "010000111110011101010010010000100010011011011011111011111011000100110000112111222221222122211122112221212111111212222112121212211211222112112121111111111111111111111111", "positions_angstrom": [[1.488, 1.186, 6.914], [3.439, 1.373, 9.904], [5.208, 3.607, 6.258], [2.001, 6.512, 8.479], [0.108, 1.765, 7.609], [2.524, 10.424, 6.688], [9.878, 1.584, 11.785], [0.775, 9.431, 12.496], [3.447, 3.33, 11.736], [3.618, 0.716, 12.534], [7.535, 0.431, 10.379], [10.142, 4.735, 7.909], [2.964, 9.984, 8.207], [8.163, 8.457, 10.89], [5.049, 9.902, 10.252], [0.934, 7.913, 11.942], [0.076, 7.246, 5.115], [6.661, 7.159, 12.604], [6.92, 10.474, 6.127], [5.729, 6.8, 14.992], [5.449, 0.636, 6.461], [6.545, 5.991, 6.4], [3.977, 4.867, 11.612], [3.738, 6.014, 6.123], [5.057, 3.62, 7.875], [6.762, 3.786, 9.729], [7.717, 6.801, 5.644], [5.443, 2.107, 5.782], [2.614, 6.814, 5.291], [1.752, 9.341, 5.757], [2.338, 7.299, 9.824], [5.653, 4.68, 8.938], [9.348, 0.839, 7.1], [1.266, 7.563, 7.483], [1.88, 9.633, 13.682], [9.539, 5.99, 7.088], [3.376, 6.123, 7.708], [3.47, 8.462, 12.0], [8.103, 4.486, 10.254], [9.103, 8.836, 6.23], [3.373, 9.698, 13.069], [0.361, 1.774, 9.238], [10.342, 3.314, 7.128], [8.684, 3.909, 11.636], [6.128, 0.305, 11.118], [9.23, 7.217, 6.044], [3.939, 1.839, 11.384], [6.09, 6.052, 13.625], [4.611, 5.14, 10.123], [9.216, 4.358, 9.136], [0.127, 0.826, 10.541], [4.172, 0.146, 9.086], [2.377, 7.376, 11.432], [6.297, 9.453, 15.806], [7.685, 6.033, 10.448], [9.125, 6.421, 12.574], [7.963, 7.066, 11.643], [7.96, 9.428, 8.324], [1.298, 0.001, 11.334], [9.902, 10.046, 9.869], [6.523, 4.466, 5.832], [3.907, 4.44, 5.695], [3.986, 0.092, 5.941], [8.366, 9.654, 9.85], [1.427, 7.761, 5.866], [8.323, 10.082, 6.898], [4.994, 5.152, 12.845], [2.733, 5.868, 11.88], [5.176, 6.732, 5.933], [1.083, 5.178, 8.519], [6.45, 5.825, 8.051], [5.37, 0.556, 8.08], [8.083, 1.221, 19.652], [9.593, 3.824, 16.542], [7.95, 3.841, 22.043], [7.558, 3.087, 18.984], [4.332, 1.24, 19.796], [9.613, 5.147, 20.232], [7.95, 7.622, 23.422], [0.955, 6.375, 21.84], [4.45, 3.847, 22.052], [6.2, 4.958, 22.326], [4.448, 7.625, 23.428], [0.864, 4.743, 18.404], [6.2, -0.287, 22.334], [0.95, 3.846, 22.052], [9.7, 1.076, 23.815], [4.736, 2.959, 18.852], [2.699, 1.081, 23.822], [4.45, 2.377, 23.446], [6.2, 1.078, 23.812], [0.921, 6.259, 19.722], [7.87, 6.71, 19.8], [2.57, 5.022, 20.174], [2.7, 8.773, 23.859], [2.7, 3.525, 23.865], [6.416, 5.3, 20.037], [1.409, 2.007, 16.979], [9.696, 3.521, 23.864], [0.953, 9.1, 22.042], [4.442, 1.128, 21.859], [8.033, 5.648, 17.942], [2.698, 6.331, 23.806], [0.439, 1.483, 14.624], [7.948, 1.123, 21.857], [2.464, 2.222, 19.663], [10.966, 6.632, 16.526], [5.892, 1.996, 14.399], [6.521, 3.753, 16.426], [2.914, 9.276, 18.188], [9.967, 2.243, 19.245], [4.438, 6.376, 21.842], [6.328, 9.447, 18.156], [0.952, 7.623, 23.427], [6.202, 8.769, 23.854], [2.7, -0.281, 22.34], [7.95, 9.096, 22.036], [2.768, -0.261, 20.144], [9.782, 7.296, 18.945], [4.448, 9.1, 22.042], [2.756, 3.87, 18.527], [0.95, 2.376, 23.447], [5.986, 4.414, 18.254], [9.701, 6.326, 23.794], [0.871, 0.904, 19.732], [9.7, 4.957, 22.326], [2.7, 4.963, 22.331], [2.449, 6.311, 16.686], [6.216, 0.324, 20.143], [6.203, 3.523, 23.865], [7.656, 0.406, 17.944], [4.473, 9.499, 14.268], [6.198, 6.329, 23.793], [0.952, 1.128, 21.86], [7.95, 2.374, 23.443], [6.617, 8.168, 19.608], [9.638, -0.055, 20.263], [9.699, 8.766, 23.852], [2.19, 7.388, 18.515], [9.346, 3.974, 18.492], [9.701, -0.287, 22.335], [8.564, 2.811, 14.139], [7.948, 6.37, 21.838], [0.682, 3.367, 15.55], [3.191, 7.305, 15.225], [8.4, 9.205, 15.744], [0.264, 4.348, 13.818], [10.025, 9.87, 16.082], [7.233, 4.896, 14.016], [4.527, 0.058, 18.223], [8.789, 7.528, 15.287], [4.119, 5.249, 17.802], [6.192, 0.202, 14.288], [7.024, 3.263, 14.878], [4.733, 8.168, 15.521], [9.265, 6.944, 17.035], [1.065, 10.171, 18.186], [9.151, 4.689, 13.188], [8.053, 8.413, 17.416], [9.843, 9.815, 13.086], [8.006, 0.281, 14.532], [1.091, 0.31, 16.314], [2.615, 9.87, 16.307], [6.324, 10.149, 12.572], [4.624, 8.2, 17.301], [2.27, 4.371, 16.238], [5.56, 1.81, 11.301], [9.508, 1.121, 13.539]]}, "run_times": ["melt and quench of 2 cells with the learned potential PET-MAD, 64 runs (168 atoms): 2,078 to 5,121 s each on 4 vCPUs (AMD EPYC, Intel Xeon).", "r²SCAN relaxation, 128 runs (168 atoms): 101 to 669 s each on 16 vCPUs (AMD EPYC, Intel Xeon).", "HSE06 single point, 4 runs (168 atoms): 376 to 597 s each on 16 vCPUs (AMD EPYC)."]}